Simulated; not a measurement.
{"formula": "ScCr2Pd9", "space_group": "P4/mmm", "property": "relaxed structure and formation energy", "method": {"name": "r²SCAN", "program": "dft", "known_error": "On magnetic metals in our tests, it missed measured formation enthalpies by 0.08 eV per atom and volumes by 2% on average. Its competing phases and elements may have used any of our builds. Put on one zero, their energies agreed within 0.13 meV per atom in nine of ten, but about one magnetic run in fifty ended in another state."}, "notes": ["A learned potential took the relaxation's first steps, and DFT finished it. No distortion of lower symmetry was looked for, except any that an order of spins or orbitals brings, so the crystal may be unstable against one.", "The hull is built from a list of measured and predicted phases of these elements, in the same method. Most of those were relaxed by a learned potential and then loosely by DFT, which in a few left the potential's cell as it was.", "In our tests the cohesive energies of 22 transition metals missed by 0.4 eV per atom on average, and a compound carries its elements' errors in proportion.", "The states at the Fermi level are averaged over about 0.1 eV.", "A label such as Pd1 counts that element's sites, in the structure's order.", "Our list of phases has no other structure of this formula, so none was compared.", "r²SCAN puts the magnetic metals Cr, Fe and Co too low in energy beside many of their compounds, so one that has been made can seem unstable, most of all where that element is among its competing phases. In our tests, the formation energies of CoSb, Co₂P, Zr₂Co, HfCo₂, FeGe, FeSi and Cr₃Si lay about 0.1 to 0.2 eV per atom above measured ones, but those of Pt's alloys with Cr or Fe (CrPt₃, FePt, FePt₃ and Fe₃Pt) lay about as far below.", "r²SCAN can give a metal moments that are too large, or that the real one lacks, and can choose the wrong order."], "values": {"formation_energy_eV_per_atom": -0.393, "energy_above_hull_meV_per_atom": 3, "cohesive_energy_eV_per_atom": 4.39, "band_gap_eV": 0.0, "states_at_fermi_level_per_eV_per_atom": 0.94, "unenhanced_sommerfeld_coefficient_mJ_per_K2_per_mol_of_atoms": 2.22, "density_g_per_cm3": 10.15, "volume_Å3_per_atom": 15.09, "magnetic_order": "antiferromagnetic", "kind_of_order_is_decided_in_this_method": true, "net_moment_μB_per_formula_unit": 0.0, "dimensions_of_bonding": 3, "is_polar": false, "nearest_neighbours_Å": {"Cr–Pd": 2.74, "Pd–Pd": 2.76, "Sc–Pd": 2.77}, "neighbours": {"Sc": "12 Pd (4 at 2.77 and 8 at 2.81 Å) [cuboctahedron]", "Cr": "12 Pd (4 at 2.74 and 8 at 2.77 Å) [cuboctahedron]", "Pd1": "4 Sc at 2.77 Å and 8 Pd at 2.81 Å [cuboctahedron]", "Pd2": "4 Cr at 2.74 Å and 8 Pd (4 at 2.76 and 4 at 2.77 Å) [cuboctahedron]", "Pd3": "8 Pd at 2.76 Å and 4 Cr at 2.77 Å [cuboctahedron]", "Pd4": "8 Pd (2 at 2.76, 4 at 2.77 and 2 at 2.81 Å), 2 Cr at 2.77 Å and 2 Sc at 2.81 Å [cuboctahedron]"}, "shortest_distances_of_other_pairs_Å": {"Cr–Cr": 3.84, "Sc–Sc": 3.92, "Sc–Cr": 3.97}, "lowest_mixture_of_other_formulas": [{"formula": "CrPd3", "space_group": "Pm-3m", "share_of_atoms": 0.667, "formation_energy_eV_per_atom": -0.161, "structure_is_from": "the Materials Project"}, {"formula": "ScPd3", "space_group": "Pm-3m", "share_of_atoms": 0.333, "formation_energy_eV_per_atom": -0.867, "structure_is_from": "the Materials Project"}], "energy_above_that_mixture_meV_per_atom": 3}, "structure": {"cell": {"a": 3.92, "c": 11.781}, "sites": [["Sc", "1a", 0, 0, 0], ["Cr", "2g", 0, 0, 0.3372], ["Pd", "1c", 0.5, 0.5, 0], ["Pd", "2e", 0, 0.5, 0.5], ["Pd", "2h", 0.5, 0.5, 0.335], ["Pd", "4i", 0, 0.5, 0.1705]], "relaxed_in": "r²SCAN", "before_relaxation": {"source": "a calculated one from the Alexandria database", "space_group": "P4/mmm", "cell": {"a": 3.937, "c": 11.853}, "sites": [["Sc", "1a", 0, 0, 0], ["Cr", "2g", 0, 0, 0.3394], ["Pd", "1c", 0.5, 0.5, 0], ["Pd", "2e", 0, 0.5, 0.5], ["Pd", "2h", 0.5, 0.5, 0.3359], ["Pd", "4i", 0, 0.5, 0.1727]]}}, "notes_on_the_results": {"notes": ["The formation energy is relative to hcp Sc (ferromagnetic in r²SCAN, unlike the real metal; the moments lower that metal by about 40 meV per Sc atom), antiferromagnetic bcc Cr and fcc Pd (ferromagnetic in r²SCAN, unlike the real metal; the moments lower that metal by about 10 meV per Pd atom)."]}, "run_times": {"relaxation_and_ground_state": ["The learned potential PET-OMat, first guess at the structure, which DFT may not use (12 atoms): 12 s on 4 vCPUs (AMD EPYC).", "r²SCAN single point, 3 runs (12 atoms, spin-polarised): from 15 s (50 k-points) to 32 s (256 k-points, light settings) on 4 vCPUs (AMD EPYC), summing to 71 s.", "r²SCAN single point, 12 runs (spin-polarised): from 12 s to 26 s (both of those: 24 atoms, 128 k-points, light settings) on 16 vCPUs, summing to 3.7 min.", "r²SCAN relaxation, 2 runs (spin-polarised): 19 s (12 atoms, 196 k-points, 5 steps) and 30 s (24 atoms, 100 k-points, 4 steps) on 16 vCPUs (AMD EPYC).", "r²SCAN single point with band energies (24 atoms, 243 k-points, bands at 65 k-points, spin-polarised): 54 s on 16 vCPUs (AMD EPYC).", "Together these used 92 vCPU-minutes."]}}